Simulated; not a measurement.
{"formula": "C15H10BrFO2S", "space_group": "P-1", "property": "band gap", "method": {"name": "HSE06, without phonons or spin–orbit coupling, but for the values that name the coupling", "program": "dft", "known_error": ""}, "notes": ["HSE06's band edges were sought on its k-mesh, at points where the ground state's bands lie at or near their edges, and where its own levels pointed to a narrower gap. So a place that symmetry doesn't fix is usually taken from those bands, and is only rough.", "Coordinates of k are in the reciprocal axes of the conventional cell."], "values": {"band_gap_eV": 3.45, "gap_type": "indirect", "valence_top_at": "near k = (−0.26, 0.26, 0.26)", "conduction_bottom_at": "zone-boundary point k = (0, 0.5, 0)", "least_direct_gap_eV": 3.51, "least_direct_gap_at": "near k = (−0.15, 0.41, 0.14)", "band_gap_with_spin_orbit_eV": 3.45}, "structure": {"cell": {"a": 7.866, "b": 8.063, "c": 10.806, "alpha": 92.9, "beta": 94.97, "gamma": 110.47}, "sites": [["C", "2i", 0.0114, 0.264, 0.4704], ["C", "2i", 0.025, 0.2488, 0.2419], ["C", "2i", 0.0387, 0.8376, 0.8763], ["C", "2i", 0.0578, 0.8239, 0.6534], ["C", "2i", 0.0617, 0.7321, 0.4189], ["C", "2i", 0.0853, 0.3768, 0.6714], ["C", "2i", 0.1036, 0.4293, 0.7985], ["C", "2i", 0.1857, 0.9983, 0.8931], ["C", "2i", 0.2011, 0.9874, 0.6743], ["C", "2i", 0.2387, 0.4335, 0.606], ["C", "2i", 0.267, 0.0757, 0.7909], ["C", "2i", 0.2761, 0.5358, 0.8523], ["C", "2i", 0.2999, 0.9861, 0.3012], ["C", "2i", 0.4106, 0.5413, 0.6591], ["C", "2i", 0.4278, 0.5927, 0.7855], ["H", "2i", -0.0117, 0.391, 0.8523], ["H", "2i", 0.0247, 0.2231, 0.0441], ["H", "2i", 0.1371, 0.3757, 0.2552], ["H", "2i", 0.1954, 0.9339, 0.2217], ["H", "2i", 0.2376, 0.0644, 0.9857], ["H", "2i", 0.2758, 0.0899, 0.3572], ["H", "2i", 0.3786, 0.2025, 0.7991], ["H", "2i", 0.4357, 0.0356, 0.2703], ["H", "2i", 0.4402, 0.326, 0.1668], ["H", "2i", 0.4727, 0.4201, 0.3934], ["O", "2i", 0.1941, 0.3648, 0.4847], ["O", "2i", 0.3173, 0.6675, 0.3068], ["S", "2i", 0.2963, 0.8064, 0.3954], ["Br", "2i", 0.3087, 0.6063, 0.026], ["F", "2i", 0.2761, 0.068, 0.5754]], "relaxed_in": "r²SCAN+rVV10", "starting_structure": "a measured one from the Crystallography Open Database"}, "ground_state": {"method": "r²SCAN+rVV10", "program": "dft", "energy_above_hull_meV_per_atom": 273, "band_gap_eV": 2.76, "magnetic_order": "none"}, "notes_on_the_results": {"notes": ["Spin–orbit coupling doesn't change the gap in r²SCAN on this structure, and so is taken not to change HSE06's."]}, "run_times": {"this_property": ["HSE06 single point with band energies (60 atoms, 18 k-points, bands at 8 k-points): 55 s on 32 vCPUs (Intel Xeon).", "r²SCAN single point, 2 runs (60 atoms): 5 s (18 k-points) and 19 s (64 k-points) on 16 vCPUs (AMD EPYC).", "r²SCAN single point with band energies, 4 runs (60 atoms, 18 k-points): from 9 s (bands at 15 k-points) to 49 s (bands at 75 k-points) on 16 vCPUs, summing to 1.9 min.", "r²SCAN+SOC single point with band energies (60 atoms, 18 k-points, with a search for the band edges over many further k-points): 29 s on 16 vCPUs (AMD EPYC).", "Together these used 73 vCPU-minutes.", "Of these, the runs added for a study of the band edges with spin–orbit coupling (methods run: r²SCAN, r²SCAN+SOC) used 44 vCPU-minutes.", "A calculation may also rest on runs that weren't added for it."]}}